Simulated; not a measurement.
{"formula": "AgCuP2O6", "space_group": "C2/c", "property": "orbital make-up of the electronic states", "method": {"name": "r²SCAN, with Löwdin's projections of the states", "program": "our DFT code", "known_error": "In our tests on 61 crystals, our DFT code and VASP agreed within 0.05 eV on a centre and 1 point on a share nine times in ten, but another choice of orbitals often changes a share by 10 to 60% of itself, and typically moves a centre by 0.1 eV, or by 0.3 for an early metal's d and 0.7 for a metal's p."}, "notes": ["Our DFT code projects the states on free atoms' orbitals, made orthogonal by Löwdin's method, and our own script averages over energy, so counts and shares are approximate.", "A shell's centre is the mean energy of the middle 80% of its filled states, over all its element's atoms, and its marks are the means around their 10% and 90% points. Its count includes its share of the bonds, so a formally empty shell has one too.", "Energies are from the valence-band top, and states are counted down to −12 eV. A shell may have gaps between its marks, so its centre is a mean and needn't be a level. Weight in a distant band can pull a mark far out, and the centre too.", "The shares of the highest filled and the lowest empty state are means over any states that are degenerate with them. Those within 0.3 eV can differ, since a flatter band nearby can outweigh that state.", "The remaining notes are on the crystal's structure and ground state.", "r²SCAN binds monovalent Cu in oxides too weakly against divalent Cu and the metal, by about 0.1 eV for each Cu atom in our test against measurement. So it makes Cu₂O unstable against CuO and Cu, though the real one is stable.", "r²SCAN puts Cu's and Ag's filled d levels too high, so such a compound's gap is typically 0.8 to 1.5 eV too narrow, and can close."], "caution": "Some of these results are doubtful; see the notes after them.", "values": {"filled_shells": {"Ag 4d": {"electrons_per_atom": 9.9, "centre_eV": -2.34, "lower_mark_eV": -4.0, "upper_mark_eV": -1.4}, "Cu 3d": {"electrons_per_atom": 9.7, "centre_eV": -0.4, "lower_mark_eV": -1.8, "upper_mark_eV": -0.1}, "P 3p": {"electrons_per_atom": 1.0, "centre_eV": -7.61, "lower_mark_eV": -10.9, "upper_mark_eV": -3.8}, "O 2p": {"electrons_per_atom": 4.8, "centre_eV": -5.46, "lower_mark_eV": -8.7, "upper_mark_eV": -3.1}}, "shares_within_0.3_eV_of_the_valence_band_top_percent": {"Cu 3d": 81, "O 2p": 8, "Ag 4d": 2, "P 3p": 1, "the rest": 8}, "shares_within_0.3_eV_of_the_conduction_band_bottom_percent": {"Cu 3d": 12, "O 2p": 5, "Ag 4d": 2, "P 3p": 1, "the rest": 81}, "shares_of_the_highest_filled_state_percent": {"Cu 3d": 77, "O 2p": 8, "Ag 4d": 2, "P 3p": 1, "the rest": 13}, "shares_of_the_lowest_empty_state_percent": {"Cu 3d": 14, "O 2p": 3, "Ag 4d": 2, "P 3p": 1, "the rest": 80}}, "structure": {"cell": {"a": 10.703, "b": 10.682, "c": 4.721, "beta": 106.02}, "sites": [["Ag", "4e", 0, 0.1127, 0.25], ["Cu", "4e", 0, 0.7195, 0.25], ["P", "8f", 0.2093, 0.4187, 0.2155], ["O", "8f", 0.1307, 0.3043, 0.1038], ["O", "8f", 0.1465, 0.0898, 0.7051], ["O", "8f", 0.16, 0.4675, 0.4871]], "relaxed_in": "r²SCAN", "starting_structure": "a calculated one from the Alexandria database"}, "ground_state": {"method": "r²SCAN", "program": "our DFT code", "energy_above_hull_meV_per_atom": 83, "magnetic_order": "none"}, "notes_on_the_results": {"notes": ["What a shell has below the lowest energy that is counted, as in the 2s bands of N, O and F, is left out, so its count can be short. That limit may run through a band here, so the marks and centres of P 3p may depend on it.", "The rest of the states lies in shells that aren't named, such as most elements' outer s, or in no orbital, as between the atoms. At the conduction-band bottom it is so large that the named shells are a poor description. Most metals' empty p shells aren't projected on, so their neighbours' counts and shares take in part of that weight."]}, "run_times": {"this_property": ["Our DFT code, r²SCAN single point with density of states (20 atoms, 96 k-points, 768-point k-mesh for the density of states): 40 s on 16 vCPUs (AMD EPYC)."]}}